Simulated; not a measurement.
{"series": "Core levels after adsorption of the compounds MBr3 on α-cristobalite SiO₂(101) with 4.9 single silanols per nm²", "what_changes": "the central atom M", "about": "These values are gathered from the members' own records, and the series may have further members that aren't given here. A pair of members is compared in the methods that have both. The methods disagree on it if two put it in opposite orders, each by more than any stated margin, and it's otherwise too close to tell if one is within that margin. Signs are counted likewise. A percentage is null where the mean size is within the margin. Agreement between methods doesn't show that they're right.", "quantities": [{"quantity": "shift of the named atom's line from the free molecule's, in eV", "methods_and_checks": ["Plane-wave PAW DFT in VASP 6.6.1, as the difference of total energies with and without a core hole, corrected on a surface for the hole's periodic images. Each functional takes the same structure, which r²SCAN+rVV10 in our DFT code relaxed, mostly from a learned potential's proposal. Each element's binding energies are tied to one measured line, so the functionals' agreement on their size shows little, and it's their changes between members that test them. The runs have a frozen core, and on our test molecules r²SCAN's 2p shifts of Al, Si, P and S were on average 6 to 7% larger than all-electron PySCF's, by up to 0.6 eV, and some metals' were off by as large a share or more. A small shift whose initial- and final-state parts nearly cancel can be off by a larger one. A member with unlike atoms of an element gives the sort that its note names. Unless the quantity names an element, that atom can be of another element from one member to the next, as the one that binds comes first. Outside metals each face has its own zero, its vacuum level, so a change of binding energy between faces includes that of their potentials, and spectra wouldn't show it as it stands. Members can differ in their site and coverage, and their own records have the known errors."], "members": [{"member": "BBr3", "note": "1s of B in BBr3, bonded to 3 Br, and to O of the surface; counted from free BBr3's B bonded to 3 Br; its own record has a doubt; its sort is unchecked against measurements", "r²SCAN": -0.83, "HSE06": -0.91, "PBEsol": -0.83}, {"member": "AlBr3", "note": "2p3/2 of Al in AlBr3, bonded to 3 Br, and to O of the surface; counted from free AlBr3's Al bonded to 3 Br; its sort is unchecked against measurements", "r²SCAN": -1.33, "HSE06": -1.37, "PBEsol": -1.36}, {"member": "GaBr3", "note": "2p3/2 of Ga in GaBr3, bonded to 3 Br, and to O of the surface; counted from free GaBr3's Ga bonded to 3 Br; its sort is unchecked against measurements", "r²SCAN": -1.36, "HSE06": -1.37, "PBEsol": -1.37}, {"member": "InBr3", "note": "3d5/2 of In in InBr3, bonded to 3 Br, and to O of the surface; counted from free InBr3's In bonded to 3 Br; its sort is unchecked against measurements", "r²SCAN": -1.27, "HSE06": -1.28, "PBEsol": -1.28}], "agreement": {"margin": 0.1, "all methods": {"on_each_member's_sign": {"agree": 4, "disagree": 0}, "on_each_pair's_order": {"agree": 3, "disagree": 0, "too_close_to_tell": 3}}, "HSE06 against r²SCAN": {"on_each_member's_sign": {"agree": 4, "disagree": 0}, "on_each_pair's_order": {"agree": 3, "disagree": 0, "too_close_to_tell": 3}, "mean_difference": -0.035, "mean_absolute_difference_as_percent_of_the_mean_size": 2.9, "mean_absolute_difference_in_changes_between_members_as_percent_of_their_mean_size": 14.5}, "PBEsol against r²SCAN": {"on_each_member's_sign": {"agree": 4, "disagree": 0}, "on_each_pair's_order": {"agree": 3, "disagree": 0, "too_close_to_tell": 3}, "mean_difference": -0.0125, "mean_absolute_difference_as_percent_of_the_mean_size": 1.0, "mean_absolute_difference_in_changes_between_members_as_percent_of_their_mean_size": 5.5}}}, {"quantity": "Br 3d5/2 binding energy from the clean face's vacuum level, in eV", "methods_and_checks": ["Plane-wave PAW DFT in VASP 6.6.1, as the difference of total energies with and without a core hole, corrected on a surface for the hole's periodic images. Each functional takes the same structure, which r²SCAN+rVV10 in our DFT code relaxed, mostly from a learned potential's proposal. Each element's binding energies are tied to one measured line, so the functionals' agreement on their size shows little, and it's their changes between members that test them. The runs have a frozen core, and on our test molecules r²SCAN's 2p shifts of Al, Si, P and S were on average 6 to 7% larger than all-electron PySCF's, by up to 0.6 eV, and some metals' were off by as large a share or more. A small shift whose initial- and final-state parts nearly cancel can be off by a larger one. A member with unlike atoms of an element gives the sort that its note names. Unless the quantity names an element, that atom can be of another element from one member to the next, as the one that binds comes first. Outside metals each face has its own zero, its vacuum level, so a change of binding energy between faces includes that of their potentials, and spectra wouldn't show it as it stands. Members can differ in their site and coverage, and their own records have the known errors."], "members": [{"member": "BBr3", "note": "3d5/2 of Br in BBr3, bonded to B; its own record has a doubt; its sort is unchecked against measurements", "r²SCAN": 75.03, "HSE06": 75.04, "PBEsol": 75.05}, {"member": "AlBr3", "note": "3d5/2 of Br in AlBr3, bonded to Al; the mean of 1 at 74.90 and 2 at 75.19 in r²SCAN; its sort is unchecked against measurements", "r²SCAN": 75.09, "HSE06": 75.09, "PBEsol": 75.1}, {"member": "GaBr3", "note": "3d5/2 of Br in GaBr3, bonded to Ga; its sort is unchecked against measurements", "r²SCAN": 75.19, "HSE06": 75.2, "PBEsol": 75.2}, {"member": "InBr3", "note": "3d5/2 of Br in InBr3, bonded to In; its sort is unchecked against measurements", "r²SCAN": 75.13, "HSE06": 75.14, "PBEsol": 75.14}], "agreement": {"margin": 0.1, "all methods": {"on_each_member's_sign": {"agree": 4, "disagree": 0}, "on_each_pair's_order": {"agree": 1, "disagree": 0, "too_close_to_tell": 5}}, "HSE06 against r²SCAN": {"on_each_member's_sign": {"agree": 4, "disagree": 0}, "on_each_pair's_order": {"agree": 1, "disagree": 0, "too_close_to_tell": 5}, "mean_difference": 0.0075, "mean_absolute_difference_as_percent_of_the_mean_size": 0.0, "mean_absolute_difference_in_changes_between_members_as_percent_of_their_mean_size": null}, "PBEsol against r²SCAN": {"on_each_member's_sign": {"agree": 4, "disagree": 0}, "on_each_pair's_order": {"agree": 1, "disagree": 0, "too_close_to_tell": 5}, "mean_difference": 0.0125, "mean_absolute_difference_as_percent_of_the_mean_size": 0.0, "mean_absolute_difference_in_changes_between_members_as_percent_of_their_mean_size": null}}}, {"quantity": "shift from the substrate's own line, of a surface atom that the species has changed, in eV", "methods_and_checks": ["Plane-wave PAW DFT in VASP 6.6.1, as the difference of total energies with and without a core hole, corrected on a surface for the hole's periodic images. Each functional takes the same structure, which r²SCAN+rVV10 in our DFT code relaxed, mostly from a learned potential's proposal. Each element's binding energies are tied to one measured line, so the functionals' agreement on their size shows little, and it's their changes between members that test them. The runs have a frozen core, and on our test molecules r²SCAN's 2p shifts of Al, Si, P and S were on average 6 to 7% larger than all-electron PySCF's, by up to 0.6 eV, and some metals' were off by as large a share or more. A small shift whose initial- and final-state parts nearly cancel can be off by a larger one. A member with unlike atoms of an element gives the sort that its note names. Unless the quantity names an element, that atom can be of another element from one member to the next, as the one that binds comes first. Outside metals each face has its own zero, its vacuum level, so a change of binding energy between faces includes that of their potentials, and spectra wouldn't show it as it stands. Members can differ in their site and coverage, and their own records have the known errors."], "members": [{"member": "BBr3", "note": "1s of surface O bonded to H and Si, and to B of the species; its own record has a doubt; its sort is unchecked against measurements", "r²SCAN": 2.19, "HSE06": 2.22, "PBEsol": 2.11}, {"member": "AlBr3", "note": "1s of surface O bonded to H and Si, and to Al of the species; its sort is unchecked against measurements", "r²SCAN": 1.94, "HSE06": 1.96, "PBEsol": 1.84}, {"member": "GaBr3", "note": "1s of surface O bonded to H and Si, and to Ga of the species; its sort is unchecked against measurements", "r²SCAN": 1.52, "HSE06": 1.55, "PBEsol": 1.43}, {"member": "InBr3", "note": "1s of surface O bonded to H and Si, and to In of the species; its sort is unchecked against measurements", "r²SCAN": 1.31, "HSE06": 1.34, "PBEsol": 1.22}], "agreement": {"margin": 0.1, "all methods": {"on_each_member's_sign": {"agree": 4, "disagree": 0}, "on_each_pair's_order": {"agree": 6, "disagree": 0}}, "HSE06 against r²SCAN": {"on_each_member's_sign": {"agree": 4, "disagree": 0}, "on_each_pair's_order": {"agree": 6, "disagree": 0}, "mean_difference": 0.0275, "mean_absolute_difference_as_percent_of_the_mean_size": 1.6, "mean_absolute_difference_in_changes_between_members_as_percent_of_their_mean_size": 1.0}, "PBEsol against r²SCAN": {"on_each_member's_sign": {"agree": 4, "disagree": 0}, "on_each_pair's_order": {"agree": 6, "disagree": 0}, "mean_difference": -0.09, "mean_absolute_difference_as_percent_of_the_mean_size": 5.2, "mean_absolute_difference_in_changes_between_members_as_percent_of_their_mean_size": 2.0}}}]}